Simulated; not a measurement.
{"formula": "La2Mg16Al", "space_group": "R3m", "property": "electric field gradients and quadrupole couplings", "method": {"name": "r²SCAN", "program": "dft", "known_error": "In our tests on 74 crystals, 83 quadrupole couplings of various elements lay typically 10% from the measured ones, and within 25% four times in five, though small ones can be far off."}, "notes": ["The gradients are for atoms at rest. Vzz is the tensor's principal value of largest size. A coupling is the size of eQVzz/h, for the isotope's tabulated quadrupole moment Q (Stone, IAEA, INDC(NDS)-0833, 2021). A site's number counts its element's sites in the structure's order."], "caution": "Some of these results are doubtful; see the notes after them.", "structure": {"cell": {"a": 10.263, "c": 15.171}, "sites": [["La", "3a", 0, 0, 0], ["La", "3a", 0, 0, 0.346], ["Mg", "3a", 0, 0, 0.5845], ["Mg", "9b", 0.1642, 0.8358, 0.161], ["Mg", "9b", 0.1678, 0.8322, 0.5077], ["Mg", "9b", 0.1684, 0.8316, 0.8545], ["Mg", "18c", 0.0351, 0.3684, 0.3413], ["Al", "3a", 0, 0, 0.7769]], "relaxed_in": "r²SCAN", "starting_structure": "a calculated one from the Alexandria database"}, "values": {"sites": {"La1": {"Vzz_1e21_V_per_m2": -1.33, "asymmetry": 0.0, "isotope": "139La", "quadrupole_coupling_size_MHz": 6.62, "highest_NQR_line_MHz": 1.42}, "La2": {"Vzz_1e21_V_per_m2": 0.53, "asymmetry": 0.0, "isotope": "139La", "quadrupole_coupling_size_MHz": 2.63, "highest_NQR_line_MHz": 0.563}, "Mg1": {"Vzz_1e21_V_per_m2": -0.57, "asymmetry": 0.0, "isotope": "25Mg", "quadrupole_coupling_size_MHz": 2.75, "highest_NQR_line_MHz": 0.826}, "Mg2": {"Vzz_1e21_V_per_m2": -0.54, "asymmetry": 0.83, "isotope": "25Mg", "quadrupole_coupling_size_MHz": 2.58, "highest_NQR_line_MHz": 0.702}, "Mg3": {"Vzz_1e21_V_per_m2": 0.49, "asymmetry": 0.83, "isotope": "25Mg", "quadrupole_coupling_size_MHz": 2.36, "highest_NQR_line_MHz": 0.642}, "Mg4": {"Vzz_1e21_V_per_m2": -0.62, "asymmetry": 0.97, "isotope": "25Mg", "quadrupole_coupling_size_MHz": 2.98, "highest_NQR_line_MHz": 0.792}, "Mg5": {"Vzz_1e21_V_per_m2": 0.88, "asymmetry": 0.77, "isotope": "25Mg", "quadrupole_coupling_size_MHz": 4.25, "highest_NQR_line_MHz": 1.17}, "Al": {"Vzz_1e21_V_per_m2": -1.47, "asymmetry": 0.0, "Vzz_axis": "along c (towards a neighbouring Mg)", "isotope": "27Al", "quadrupole_coupling_size_MHz": 5.2, "highest_NQR_line_MHz": 1.56}}}, "ground_state": {"method": "r²SCAN", "program": "dft", "energy_above_hull_meV_per_atom": 19, "magnetic_order": "none"}, "notes_on_the_results": {"notes": ["By Löwdin's projections, Al's p orbital along the axis of Vzz holds 1.19 electrons, and the two across it 1.19 each on average. These counts move charge from anions to cations, so they compare only between sites with like neighbours, and to about 0.03 electron. In our tests an imbalance of under 0.2 electron followed the gradient poorly.", "At La1, La2, Mg1, Mg2, Mg3, Mg4 and Mg5, a coarser mesh of k-points may change the gradient by up to a quarter, or by 0.04 × 10²¹ V/m² where it is small.", "Where the asymmetry is near 1, Vzz's sign and axis say little."]}, "run_times": {"this_property": ["r²SCAN single point with electric field gradients, 2 runs (19 atoms): 14 s (200 k-points) and 26 s (500 k-points) on 16 vCPUs (AMD EPYC).", "r²SCAN single point (19 atoms, 200 k-points): 23 s on 16 vCPUs (AMD EPYC).", "Together these used 17 vCPU-minutes."]}}